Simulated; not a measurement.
{"formula": "CsRbCdH4", "space_group": "Cmcm", "property": "band gap", "method": {"name": "HSE06, without phonons or spin–orbit coupling, but for the values that name the coupling", "program": "dft", "known_error": "In our tests on crystals other than halides to which it gave 4 to 6 eV, HSE06 missed 14 measured band gaps by 0.4 eV on average, nearly always too narrow, and 28 edges of absorption by as much, either way."}, "notes": ["Coordinates of k are in the reciprocal axes of the conventional cell."], "structure": {"cell": {"a": 6.37, "b": 11.051, "c": 9.43}, "sites": [["Cs", "4a", 0, 0, 0], ["Rb", "4c", 0, 0.3033, 0.25], ["Cd", "4c", 0, 0.6398, 0.25], ["H", "8f", 0, 0.2692, 0.5886], ["H", "8g", 0.2299, 0.5411, 0.25]], "relaxed_in": "r²SCAN", "starting_structure": "a calculated one from the Alexandria database"}, "values": {"band_gap_eV": 4.17, "gap_type": "indirect", "valence_top_at": "Γ", "conduction_bottom_at": "zone-boundary point k = (0, 1, 0)", "least_direct_gap_eV": 4.35, "least_direct_gap_at": "zone-boundary point k = (0, 1, 0)", "band_gap_with_spin_orbit_eV": 4.16}, "ground_state": {"method": "r²SCAN", "program": "dft", "energy_above_hull_meV_per_atom": 41, "band_gap_eV": 3.65, "magnetic_order": "none"}, "notes_on_the_results": {"notes": ["The gap with spin–orbit coupling is HSE06's, less the 0.01 eV that the coupling takes from the gap in r²SCAN on this structure."]}, "run_times": {"this_property": ["HSE06 single point with band energies (14 atoms, 18 k-points, bands at 5 k-points): 12 s on 16 vCPUs (Intel Xeon).", "r²SCAN+SOC single point with band energies (14 atoms, 32 k-points, with a search for the band edges over many further k-points): 12 s on 16 vCPUs (Intel Xeon).", "Together these used 6.4 vCPU-minutes.", "Of these, the runs added for a study of the band edges with spin–orbit coupling (methods run: r²SCAN+SOC) used 3.2 vCPU-minutes.", "A calculation may also rest on runs that weren't added for it."]}}